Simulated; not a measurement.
{"property": "migration barrier of a dopant or an impurity", "host": "Cu2O", "host_structure": "cuprite", "guest": "Co", "defect": "interstitial Co", "charge": 1, "unpaired_electrons": 2, "choice_of_charge": "A rough first look in r²SCAN tried the charges +3, +2, +1 and 0, and set aside +3, for which it had no lowest form that held its carriers. This one was taken as the lowest of the rest over part of the gap. It needn't be the stable one at a given Fermi level.", "definition": "The highest point of the lowest path that was found on which the guest can travel without end in at least one direction, counted from the defect's lowest form (a form is a relaxed local minimum), at a fixed charge and spin. As for diffusion in equilibrium, the path needn't pass through that form, though a guest that starts there has to get out of it first. The guest may take a host atom's site while that atom stays beside it (within 3.3 Å for the lowest form, unless the path has a lower one, and about 4.7 Å on the way, or 0.3 Å more in the larger cell). It leaves out the energy to form the defect, and any trapping at others.", "method": "Plane-wave PAW DFT in our DFT code, on the host's r²SCAN lattice, with the supercell fixed and all atoms free. Forms were relaxed from many starts and joined by climbing-image elastic bands, in r²SCAN at 420 eV, in 96 sites with one mean-value k-point. The search then went on from its low forms and hops in 192 sites with one mean-value k-point. In all it took 221 relaxations and 131 bands in r²SCAN. r²SCAN's barrier is from single points on the deciding structures, at 520 eV with 2×2×2 k-points. HSE06's adds to each of those the change from r²SCAN to HSE06 in the 96-site cell, where both relaxed the forms and the bands. HSE06 had no search of its own. The number of unpaired electrons was held, and a path on which it changes could be lower. A charged cell has a uniform background, and no correction, which would nearly cancel in a barrier. There is no zero-point, thermal, spin–orbit or added dispersion term.", "known_errors": "Against measured barriers of interstitials, r²SCAN missed 13 in covalent semiconductors, mostly silicon, by 0.11 eV on average (at worst 0.75 too low); 5 of H, Li and He in TiO₂, SnO₂ and In₂O₃ by 0.42 eV on average (at worst 1.15 too low); and 10 loosely measured ones, most in nitrides, by 0.43 eV on average (at worst 1.15 too low). HSE06 did about as well. None was of a halogen or in HfO₂, ZrO₂ or Al₂O₃, and a measured barrier can include trapping or be along a harder direction. The search can miss a lower form or path. A second one, with other random starts and twice the effort, moved 3 of 97 barriers by over 0.1 eV. VASP, on the same structures, came within 0.02 eV of 18 r²SCAN barriers of closed-shell defects in hosts with a gap, on average, and 0.11 at worst.", "doubts": ["Some of these results are doubtful; see the notes after them."], "migration_barrier_eV": {"r2SCAN": 0.67, "HSE06": 0.67}, "r2SCAN_barrier_is_for_travel": "in all three dimensions", "directions": {"about": "These are r²SCAN's as relaxed, and those by extent count from form A. Directions and planes are in the conventional cell, and stand for their equivalents, which together may span more dimensions than one path does. All but the lowest had a lighter search, and so are upper bounds.", "r2SCAN_barriers_by_extent_of_travel_eV": {"in all three dimensions": 0.66}}, "path": {"about": "Structures and energies here are r²SCAN's as relaxed, before the final single points, and energies count from form A. A letter stands for all of a form's copies by symmetry, and a hop may be taken either way. Up to five of the lowest forms are listed, with those on the path. Other atoms than those named may lie well off their sites.", "forms": {"A": {"r2SCAN_energy_eV": 0.0, "is": "Co between the sites. Nearest to the guest are 2 O at 1.86 Å."}, "B": {"r2SCAN_energy_eV": 0.09, "is": "Co 0.3 Å from a site of Cu, with a displaced Cu atom 2.4 Å from it. Nearest to the guest are 2 O at 1.84 to 1.88 Å."}, "C": {"r2SCAN_energy_eV": 0.3, "is": "Co 0.6 Å from a site of Cu, with a displaced Cu atom 2.9 Å from it. Nearest to the guest are 2 O at 1.84 to 1.93 Å."}, "D": {"r2SCAN_energy_eV": 0.47, "is": "Co 0.5 Å from a site of Cu, with a displaced Cu atom 2.6 Å from it. Nearest to the guest are 2 O at 1.83 to 1.95 Å."}, "E": {"r2SCAN_energy_eV": 0.48, "is": "Co on a site of Cu, with a displaced Cu atom 2.3 Å from it. Nearest to the guest are 2 O at 1.83 Å."}}, "hops": [{"hop": 1, "between": ["A", "B"], "largest_moves": "Co by 1.9 Å and Cu by 1.8 Å", "r2SCAN_energies_along_it_eV": [0.0, 0.12, 0.54, 0.66, 0.42, 0.15, 0.09], "is_the_highest": true, "its_moments_or_occupations_change_on_the_way": true}, {"hop": 2, "between": ["B", "B"], "largest_moves": "Cu by 2.9 Å", "r2SCAN_energies_along_it_eV": [0.09, 0.12, 0.2, 0.27, 0.23, 0.15, 0.11, 0.09]}], "a_sequence_of_hops_that_repeats": [1, 2, 1], "at_the_highest_saddle": "Nearest to the guest are 1 O at 1.85 Å."}, "other_spins_with_energies_over_this_lowest_form": [{"unpaired_electrons": 4, "lowest_form_eV": {"r2SCAN_in_the_smaller_cell": 0.49}, "top_of_its_path_eV": {"r2SCAN_in_the_smaller_cell": 1.07}}], "r2SCAN_as_relaxed_by_sites_in_the_supercell_eV": {"96": 0.62, "192": 0.66, "96, for the larger cell's form and saddle": 0.6}, "structures": {"about": "The cells are the host's r²SCAN ones. The atoms are those within 4.5 Å of the guest, in Å from it, as r²SCAN relaxed them. The saddle needn't lie beside the lowest form.", "space_group": "Pn-3m (224)", "conventional_cell_ang": [[4.246, 0.0, 0.0], [0.0, 4.246, 0.0], [0.0, 0.0, 4.246]], "supercell_ang": [[8.491, 8.491, 8.491], [-8.491, 8.491, -8.491], [-8.491, 8.491, 8.491]], "lowest_form": ["Co 0.00 0.00 0.00", "O 1.07 1.07 -1.08", "O -1.07 -1.08 1.08", "Cu -2.44 -0.11 0.11", "Cu 2.44 0.11 -0.11", "Cu 0.11 2.44 -0.11", "Cu -0.10 -0.11 2.44", "Cu 0.11 0.10 -2.44", "Cu -0.10 -2.44 0.11", "O -3.25 1.07 -1.07", "O 3.25 -1.07 1.07", "O -1.07 3.25 1.08", "O 1.08 1.07 3.25", "O -1.07 -1.08 -3.25", "O 1.08 -3.25 -1.08", "Cu -2.13 2.10 -2.10", "Cu 2.12 -2.10 2.10", "Cu -2.10 2.12 2.10", "Cu -2.10 -2.11 -2.12", "Cu 2.11 2.10 2.13", "Cu 2.11 -2.13 -2.11", "Cu 2.15 2.15 -2.15", "Cu -2.15 -2.15 2.15"], "highest_saddle": ["Co 0.00 0.00 0.00", "O -1.18 0.15 -1.43", "Cu 0.04 -2.28 -0.54", "Cu 0.26 1.08 2.15", "Cu -2.23 1.14 -0.28", "Cu 2.31 1.03 -0.10", "Cu 0.07 1.05 -2.44", "O 1.27 2.12 1.00", "O 1.29 -2.20 0.93", "Cu -1.84 -1.14 1.80", "Cu 0.16 3.10 -0.12", "O -0.89 -0.09 2.99", "Cu 2.27 -1.06 1.95", "Cu -1.88 -1.36 -2.21", "Cu 2.08 -1.24 -2.21", "O 3.19 -0.13 -1.23", "O -2.94 -2.25 0.82", "Cu 0.23 -3.27 1.98", "O -3.14 2.13 0.98", "Cu -2.07 -3.44 -0.31", "Cu 2.37 -3.30 -0.10", "O 1.27 2.04 -3.40", "Cu -2.00 3.15 1.99", "Cu 0.13 -1.18 4.07", "Cu -4.07 -1.18 -0.17", "O 1.14 -2.33 -3.38", "Cu 0.01 -3.53 -2.53", "Cu -2.01 3.08 -2.32", "O -0.92 4.08 -1.23", "Cu 2.34 3.20 2.03", "Cu 2.28 3.10 -2.30", "Cu 4.33 -1.16 -0.22"]}, "notes_on_the_results": {"doubts": ["The search reached its limit of time before it had tried every likely hop, so a lower path is likelier than usual."]}, "warnings_in_any_run_including_those_set_aside": {"cutoff_below_recommended": "The cutoff of 420 eV is below the recommended 500 eV.", "changed_orbitals": "An atom's p, d or f electrons moved to other orbitals or atoms between two SCF runs.", "barrier_in_doubt": "The path is highest at an end point, so it has no barrier, to the accuracy of force_tolerance.", "changed_spin": "The magnetic moment of an atom or the cell changed by 0.2 Bohr magnetons between two SCF runs.", "neb_electronic_states": "The barrier may be based on energies from two different electronic states.", "neb_end_point": "The last end point is at least 0.039 eV higher than another geometry on the same side of the energy maximum, so the barrier from this end point is underestimated."}, "run_times": ["a first look at one charge, with several r²SCAN relaxations side by side, in our DFT code (97 atoms): 1,109 s on 16 vCPUs (AMD EPYC).", "a stretch of the search, which is many r²SCAN relaxations and elastic bands, in our DFT code, 19 runs (97 atoms): 2,561 to 10,048 s each on 16 vCPUs (AMD EPYC, Intel Xeon).", "r²SCAN single point, in our DFT code, 8 runs (97 atoms): 29 to 223 s each on 16 vCPUs (AMD EPYC, Intel Xeon).", "a stretch of the search, which is many r²SCAN relaxations and elastic bands, in our DFT code, 5 runs (193 atoms): 2,766 to 8,420 s each on 32 vCPUs (AMD EPYC).", "r²SCAN single point, at the higher cutoff and on the finer mesh, in our DFT code, 4 runs (193 atoms): 691 to 1,466 s each on 16 vCPUs (AMD EPYC).", "relaxations in r²SCAN and then in HSE06, in our DFT code, 2 runs (97 atoms): 639 to 695 s each on 16 vCPUs (AMD EPYC).", "elastic bands in r²SCAN and then in HSE06, with their ends' relaxations, in our DFT code, 2 runs (97 atoms): 3,504 to 3,519 s each on 16 vCPUs (AMD EPYC).", "elastic bands in r²SCAN and then in HSE06, with their ends' relaxations, in our DFT code, 3 runs (97 atoms): 2,022 to 6,284 s each on 32 vCPUs (AMD EPYC, Intel Xeon).", "HSE06 single point, in our DFT code (97 atoms): 509 s on 16 vCPUs (AMD EPYC)."]}